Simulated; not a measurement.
{"formula": "YCuAuGe2", "space_group": "I-4m2", "property": "Bader charges", "method": {"name": "r²SCAN, with Bader's analysis of the density", "program": "our DFT code", "known_error": "In our tests on over 100 crystals, our DFT code's and VASP's mean charges of an element differed by 0.01 e in the median, and by about 0.3 e at most, in perchlorates, where our DFT code's match a calculation with all the electrons."}, "notes": ["A Bader charge is not an oxidation state: in a salt it's usually smaller, and in an alloy it also counts how the atoms share the space.", "Our own script averages the atoms' charges, and gives any maximum of the density on a bond between two like atoms of a non-metal or metalloid to those atoms.", "Electrons between the atoms, as in an electride, count as an atom's unless the density has a maximum there.", "The values leave out spin–orbit coupling."], "structure": {"cell": {"a": 4.145, "c": 10.59}, "sites": [["Y", "2a", 0, 0, 0], ["Cu", "2c", 0, 0.5, 0.25], ["Au", "2d", 0, 0.5, 0.75], ["Ge", "4e", 0, 0, 0.3862]], "relaxed_in": "r²SCAN", "starting_structure": "a calculated one from the Alexandria database"}, "values": {"mean_charges_e": {"Y": 1.73, "Cu": 0.01, "Au": -0.88, "Ge": -0.43}, "mean_basin_volumes_Å3": {"Y": 16.2, "Cu": 14.1, "Au": 22.4, "Ge": 19.1}}, "ground_state": {"method": "r²SCAN", "program": "our DFT code", "energy_above_hull_meV_per_atom": 50, "magnetic_order": "none"}, "run_times": {"this_property": ["Our DFT code, r²SCAN single point with Bader charges (5 atoms, 972 k-points): 21 s on 4 vCPUs (AMD EPYC)."]}}